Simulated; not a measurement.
{"material": "ZnO/Mg₀.₃₁₂₅Cd₀.₁₈₇₅Zn₀.₅O on ZnO(0001)", "family": "junctions of wurtzite nitrides and oxides", "design": {"substrate": "ZnO", "face": "0001", "first": "ZnO", "second": "Mg0.3125Cd0.1875Zn0.5O"}, "junction": "ZnO/Mg₀.₃₁₂₅Cd₀.₁₈₇₅Zn₀.₅O on ZnO(0001)", "substrate": "ZnO", "face": "0001", "method": "VASP. Each layer is strained to the substrate's lattice and relaxed in r²SCAN+rVV10. Its band edges are HSE06's, plus the shift that spin–orbit coupling gives the valence edge in r²SCAN. A superlattice of the two, relaxed in r²SCAN, lines them up. An alloy's conduction edge is the centre of its lowest unfolded valley.", "check_against_measurements": {"summary": "Against ten measured wurtzite junctions, all with GaN or ZnO as one side, changes in the barrier for holes were worse than predicting none. That comes from ScAlN on GaN, which missed a second-hand value (Jin et al., 2020, as quoted by Lonergan et al., 2026) by 0.79 eV. Our DFT code gives the same barrier within 0.01, and the cause is unchecked. Scandium was left out of these rules after that was seen. The other nine missed by 0.07 on average, where their measured barriers average only 0.11 and none is over 0.25, so they miss the bar too. Of four barriers for electrons, two came out at about half the measured value, and one at over twice it. Larger barriers are unchecked, and the gaps weren't scored.", "properties": {"barrier for electrons": {"bar": "missed, with only four measured junctions against the six needed, which were 0.18 eV off on barriers that average 0.33", "least_change_taken_as_resolved": "0.35 eV"}, "barrier for holes": {"bar": "missed, with an error in a change of 0.25 eV, or 0.09 without one junction with scandium, where predicting no change has 0.17 and the bar is half of that", "least_change_taken_as_resolved": "0.35 eV"}}, "failed": {"barrier for holes, counting one junction with scandium, which was then left out of the family": "an error in a change of 0.25 eV, against a bar of 0.09 and 0.17 for predicting no change"}}, "limits": "The atoms are at rest and the interfaces abrupt. Each layer is taken as coherent and uniform, whether or not it could be grown so. This method's gaps are mostly too small, by up to about 0.3 eV in cubic III–V compounds, 0.5 in cubic II–VI ones and 0.9 in ZnO, so it can close a narrow gap that is really open. On this polar face the layers' polarisation gives them fields. The barriers are the steps at the interfaces, without those. An alloy's small cell can split its top valence bands without any strain, which lifts its valence edge. The small cell also mixes the valleys, so the conduction edge can lie 0.3 eV above the cell's lowest level, and is then uncertain by about 0.1. The line-up is the mean over two cuts of the alloy's cell, of which the first is shown.", "definition": "A barrier is the step in energy that a carrier meets in passing from the first layer into the second, as the mean of the superlattice's two interfaces. For electrons it is the second layer's conduction edge less the first's, and for holes the first layer's valence edge less the second's.", "barriers_eV": {"HSE06": {"electrons": -0.059, "holes": 0.249}, "HSE06 with spin–orbit coupling": {"electrons": -0.059, "holes": 0.261}}, "alignment_as_calculated": "of type II, with electrons in the second layer and holes in the first, whose edges lie 2.41 eV apart, though its smaller barrier is near enough to zero for the method's error to change the type", "fields_along_0001_in_the_superlattices_layers_MV_per_cm": [2.3, -3.1], "first_layer": {"material": "ZnO", "cell": "four atoms", "unstrained_a_by_Vegards_law_A": 3.228, "mean_strain_in_plane_percent": 0.0, "strain_along_growth_axis_percent": -0.02, "mean_tensile_stress_in_plane_GPa": -0.1, "mean_bond_lengths_A": {"Zn–O": 1.97}, "band_gap_eV": {"HSE06": 2.491, "HSE06 with spin–orbit coupling": 2.472}, "HSE06_valleys_above_conduction_edge_eV": {"Γ": [-0.0], "U": [4.82, 4.82, 4.82], "M": [5.35, 5.35, 5.35], "K": [6.86]}, "r2SCAN_splitting_of_top_two_valence_bands_eV": 0.036, "structure_before_relaxing": {"cell_A": [[3.228, 0.0, 0.0], [-1.614, 2.796, 0.0], [0.0, 0.0, 5.214]], "symbols": ["Zn", "O", "Zn", "O"], "positions_A": [[0.0, 1.864, 1.304], [0.0, 1.864, 3.259], [1.614, 0.932, 3.91], [1.614, 0.932, 0.652]]}, "structure_after_relaxing": {"cell_A": [[3.228, 0.0, 0.0], [-1.614, 2.796, 0.0], [0.0, 0.0, 5.213]], "symbols": ["Zn", "O", "Zn", "O"], "positions_A": [[0.0, 1.864, 1.293], [-0.0, 1.864, 3.268], [1.614, 0.932, 3.899], [1.614, 0.932, 0.662]]}}, "second_layer": {"material": "Mg0.3125Cd0.1875Zn0.5O", "cell": "one special quasirandom structure of 32 atoms", "unstrained_a_by_Vegards_law_A": 3.299, "mean_strain_in_plane_percent": -2.15, "strain_along_growth_axis_percent": 1.6, "mean_tensile_stress_in_plane_GPa": -4.9, "mean_bond_lengths_A": {"Cd–O": 2.152, "Mg–O": 1.953, "Zn–O": 1.971}, "band_gap_eV": {"HSE06": 2.682, "HSE06 with spin–orbit coupling": 2.675}, "HSE06_valleys_above_conduction_edge_eV": {"Γ": [0.0], "U": [4.4, 4.45, 4.53], "M": [4.97, 5.02, 5.07], "K": [5.79]}, "r2SCAN_splitting_of_top_two_valence_bands_by_strain_and_the_cells_low_symmetry_eV": 0.029, "structure_before_relaxing": {"cell_A": [[6.456, 0.0, 0.0], [-3.228, 5.591, 0.0], [0.0, 0.0, 10.79]], "symbols": ["Mg", "O", "Zn", "O", "Mg", "O", "Zn", "O", "Cd", "O", "Zn", "O", "Mg", "O", "Zn", "O", "Zn", "O", "Zn", "O", "Cd", "O", "Mg", "O", "Zn", "O", "Zn", "O", "Mg", "O", "Cd", "O"], "positions_A": [[0.0, 1.864, 1.349], [0.0, 1.864, 3.372], [1.614, 0.932, 4.046], [1.614, 0.932, 0.674], [0.0, 1.864, 6.744], [0.0, 1.864, 8.767], [1.614, 0.932, 9.441], [1.614, 0.932, 6.069], [-1.614, 4.659, 1.349], [-1.614, 4.659, 3.372], [0.0, 3.727, 4.046], [0.0, 3.727, 0.674], [-1.614, 4.659, 6.744], [-1.614, 4.659, 8.767], [0.0, 3.727, 9.441], [0.0, 3.727, 6.069], [3.228, 1.864, 1.349], [3.228, 1.864, 3.372], [4.842, 0.932, 4.046], [4.842, 0.932, 0.674], [3.228, 1.864, 6.744], [3.228, 1.864, 8.767], [4.842, 0.932, 9.441], [4.842, 0.932, 6.069], [1.614, 4.659, 1.349], [1.614, 4.659, 3.372], [3.228, 3.727, 4.046], [3.228, 3.727, 0.674], [1.614, 4.659, 6.744], [1.614, 4.659, 8.767], [3.228, 3.727, 9.441], [3.228, 3.727, 6.069]]}, "structure_after_relaxing": {"cell_A": [[6.456, 0.0, 0.0], [-3.228, 5.591, 0.0], [0.0, 0.0, 10.82]], "symbols": ["Mg", "O", "Zn", "O", "Mg", "O", "Zn", "O", "Cd", "O", "Zn", "O", "Mg", "O", "Zn", "O", "Zn", "O", "Zn", "O", "Cd", "O", "Mg", "O", "Zn", "O", "Zn", "O", "Mg", "O", "Cd", "O"], "positions_A": [[0.02, 1.881, 1.319], [-0.004, 1.882, 3.295], [1.566, 0.966, 4.097], [1.605, 1.031, 0.603], [-0.005, 1.862, 6.768], [-0.037, 1.845, 8.755], [1.581, 0.931, 9.459], [1.492, 0.901, 6.034], [-1.504, 4.67, 1.5], [-1.616, 4.641, 3.647], [0.016, 3.67, 4.154], [0.129, 3.659, 0.514], [-1.615, 4.663, 6.652], [-1.51, 4.738, 8.629], [0.022, 3.74, 9.358], [0.009, 3.704, 6.114], [3.232, 1.8, 1.39], [3.204, 1.83, 3.386], [4.858, 0.936, 4.013], [4.872, 0.922, 0.697], [3.249, 1.849, 6.809], [3.25, 1.76, 8.956], [4.861, 0.906, 9.536], [4.976, 0.887, 5.961], [1.567, 4.67, 1.408], [1.559, 4.646, 3.381], [3.167, 3.697, 4.055], [3.146, 3.671, 0.898], [1.601, 4.684, 6.683], [1.529, 4.768, 8.642], [3.228, 3.808, 9.571], [3.202, 3.841, 6.018]]}}, "superlattice_before_relaxing": {"cell_A": [[6.456, 0.0, 0.0], [-3.228, 5.591, 0.0], [0.0, 0.0, 31.869]], "symbols": ["Zn", "O", "Zn", "O", "Zn", "O", "Zn", "O", "Zn", "O", "Zn", "O", "Zn", "O", "Zn", "O", "Zn", "O", "Zn", "O", "Zn", "O", "Zn", "O", "Zn", "O", "Zn", "O", "Zn", "O", "Zn", "O", "Zn", "O", "Zn", "O", "Zn", "O", "Zn", "O", "Zn", "O", "Zn", "O", "Zn", "O", "Zn", "O", "Mg", "O", "Zn", "O", "Mg", "O", "Zn", "O", "Cd", "O", "Zn", "O", "Mg", "O", "Zn", "O", "Zn", "O", "Zn", "O", "Cd", "O", "Mg", "O", "Zn", "O", "Zn", "O", "Mg", "O", "Cd", "O", "Mg", "O", "Zn", "O", "Cd", "O", "Zn", "O", "Zn", "O", "Zn", "O", "Zn", "O", "Zn", "O"], "positions_A": [[0.0, 1.864, 1.293], [-0.0, 1.864, 3.268], [1.614, 0.932, 3.899], [1.614, 0.932, 0.662], [0.0, 1.864, 6.506], [-0.0, 1.864, 8.481], [1.614, 0.932, 9.112], [1.614, 0.932, 5.875], [0.0, 1.864, 11.719], [-0.0, 1.864, 13.694], [1.614, 0.932, 14.325], [1.614, 0.932, 11.088], [-1.614, 4.659, 1.293], [-1.614, 4.659, 3.268], [-0.0, 3.727, 3.899], [0.0, 3.727, 0.662], [-1.614, 4.659, 6.506], [-1.614, 4.659, 8.481], [-0.0, 3.727, 9.112], [0.0, 3.727, 5.875], [-1.614, 4.659, 11.719], [-1.614, 4.659, 13.694], [-0.0, 3.727, 14.325], [0.0, 3.727, 11.088], [3.228, 1.864, 1.293], [3.228, 1.864, 3.268], [4.842, 0.932, 3.899], [4.842, 0.932, 0.662], [3.228, 1.864, 6.506], [3.228, 1.864, 8.481], [4.842, 0.932, 9.112], [4.842, 0.932, 5.875], [3.228, 1.864, 11.719], [3.228, 1.864, 13.694], [4.842, 0.932, 14.325], [4.842, 0.932, 11.088], [1.614, 4.659, 1.293], [1.614, 4.659, 3.268], [3.228, 3.727, 3.899], [3.228, 3.727, 0.662], [1.614, 4.659, 6.506], [1.614, 4.659, 8.481], [3.228, 3.727, 9.112], [3.228, 3.727, 5.875], [1.614, 4.659, 11.719], [1.614, 4.659, 13.694], [3.228, 3.727, 14.325], [3.228, 3.727, 11.088], [0.02, 1.881, 16.958], [-0.004, 1.882, 18.934], [1.566, 0.966, 19.736], [1.605, 1.031, 16.242], [-0.005, 1.862, 22.407], [-0.037, 1.845, 24.394], [1.581, 0.931, 25.098], [1.492, 0.901, 21.673], [-1.504, 4.67, 17.139], [-1.616, 4.641, 19.286], [0.016, 3.67, 19.793], [0.129, 3.659, 16.153], [-1.615, 4.663, 22.291], [-1.51, 4.738, 24.268], [0.022, 3.74, 24.997], [0.009, 3.704, 21.753], [3.232, 1.8, 17.029], [3.204, 1.83, 19.025], [4.858, 0.936, 19.652], [4.872, 0.922, 16.336], [3.249, 1.849, 22.448], [3.25, 1.76, 24.595], [4.861, 0.906, 25.175], [4.976, 0.887, 21.6], [1.567, 4.67, 17.047], [1.559, 4.646, 19.02], [3.167, 3.697, 19.694], [3.146, 3.671, 16.537], [1.601, 4.684, 22.322], [1.529, 4.768, 24.281], [3.228, 3.808, 25.21], [3.202, 3.841, 21.657], [0.02, 1.881, 27.778], [-0.004, 1.882, 29.754], [1.566, 0.966, 30.556], [1.605, 1.031, 27.063], [-1.504, 4.67, 27.959], [-1.616, 4.641, 30.107], [0.016, 3.67, 30.613], [0.129, 3.659, 26.974], [3.232, 1.8, 27.849], [3.204, 1.83, 29.846], [4.858, 0.936, 30.473], [4.872, 0.922, 27.157], [1.567, 4.67, 27.868], [1.559, 4.646, 29.84], [3.167, 3.697, 30.515], [3.146, 3.671, 27.357]]}, "superlattice_after_relaxing": {"cell_A": [[6.456, 0.0, 0.0], [-3.228, 5.591, 0.0], [0.0, 0.0, 31.869]], "symbols": ["Zn", "O", "Zn", "O", "Zn", "O", "Zn", "O", "Zn", "O", "Zn", "O", "Zn", "O", "Zn", "O", "Zn", "O", "Zn", "O", "Zn", "O", "Zn", "O", "Zn", "O", "Zn", "O", "Zn", "O", "Zn", "O", "Zn", "O", "Zn", "O", "Zn", "O", "Zn", "O", "Zn", "O", "Zn", "O", "Zn", "O", "Zn", "O", "Mg", "O", "Zn", "O", "Mg", "O", "Zn", "O", "Cd", "O", "Zn", "O", "Mg", "O", "Zn", "O", "Zn", "O", "Zn", "O", "Cd", "O", "Mg", "O", "Zn", "O", "Zn", "O", "Mg", "O", "Cd", "O", "Mg", "O", "Zn", "O", "Cd", "O", "Zn", "O", "Zn", "O", "Zn", "O", "Zn", "O", "Zn", "O"], "positions_A": [[-0.044, 1.841, 1.305], [-0.033, 1.843, 3.266], [1.591, 0.909, 3.879], [1.574, 0.935, 0.65], [-0.009, 1.848, 6.499], [0.011, 1.851, 8.47], [1.622, 0.914, 9.122], [1.6, 0.911, 5.851], [0.016, 1.852, 11.735], [0.011, 1.852, 13.706], [1.644, 0.947, 14.349], [1.634, 0.92, 11.096], [-1.658, 4.64, 1.24], [-1.644, 4.642, 3.222], [-0.031, 3.718, 3.877], [-0.021, 3.7, 0.662], [-1.629, 4.639, 6.5], [-1.606, 4.644, 8.471], [0.006, 3.712, 9.124], [-0.016, 3.71, 5.85], [-1.592, 4.652, 11.759], [-1.59, 4.66, 13.737], [0.037, 3.722, 14.339], [0.018, 3.72, 11.098], [3.203, 1.848, 1.275], [3.207, 1.845, 3.244], [4.811, 0.914, 3.915], [4.813, 0.922, 0.599], [3.207, 1.848, 6.504], [3.232, 1.85, 8.474], [4.852, 0.916, 9.106], [4.826, 0.913, 5.878], [3.254, 1.853, 11.73], [3.266, 1.855, 13.7], [4.862, 0.927, 14.395], [4.863, 0.925, 11.075], [1.587, 4.656, 1.279], [1.588, 4.65, 3.247], [3.204, 3.712, 3.879], [3.177, 3.703, 0.618], [1.599, 4.634, 6.503], [1.621, 4.639, 8.474], [3.238, 3.713, 9.123], [3.214, 3.709, 5.851], [1.636, 4.659, 11.729], [1.639, 4.673, 13.699], [3.238, 3.717, 14.347], [3.252, 3.722, 11.097], [0.033, 1.877, 17.008], [0.022, 1.887, 18.977], [1.611, 0.982, 19.733], [1.632, 1.06, 16.307], [-0.004, 1.879, 22.389], [-0.042, 1.865, 24.385], [1.572, 0.953, 25.089], [1.501, 0.92, 21.679], [-1.574, 4.664, 17.116], [-1.585, 4.659, 19.283], [0.058, 3.698, 19.775], [0.131, 3.661, 16.293], [-1.593, 4.688, 22.293], [-1.498, 4.757, 24.274], [0.023, 3.75, 25.01], [0.023, 3.724, 21.752], [3.252, 1.864, 17.03], [3.24, 1.876, 19.035], [4.877, 0.942, 19.659], [4.878, 0.946, 16.387], [3.258, 1.862, 22.454], [3.245, 1.782, 24.609], [4.858, 0.934, 25.164], [4.978, 0.89, 21.616], [1.63, 4.666, 17.018], [1.619, 4.657, 19.011], [3.205, 3.726, 19.743], [3.148, 3.672, 16.304], [1.605, 4.695, 22.344], [1.52, 4.791, 24.3], [3.231, 3.836, 25.199], [3.218, 3.867, 21.703], [0.007, 1.878, 27.795], [-0.03, 1.865, 29.779], [1.562, 0.965, 30.556], [1.584, 1.041, 27.064], [-1.514, 4.68, 27.947], [-1.648, 4.647, 30.102], [-0.006, 3.681, 30.574], [0.124, 3.654, 26.997], [3.224, 1.804, 27.819], [3.186, 1.825, 29.823], [4.819, 0.933, 30.493], [4.87, 0.928, 27.15], [1.565, 4.68, 27.867], [1.553, 4.653, 29.848], [3.151, 3.683, 30.504], [3.138, 3.679, 27.353]]}, "run_times": ["r²SCAN+rVV10 relaxation of a strained layer in VASP, 2 runs (4 to 32 atoms): 170 to 3,061 s each on 16 vCPUs (Intel Xeon).", "r²SCAN and HSE06 levels of a strained layer in VASP, 2 runs (4 to 32 atoms): 267 to 2,939 s each on 16 vCPUs (Intel Xeon).", "r²SCAN levels of a strained layer, without and with spin–orbit coupling, in VASP, 2 runs (4 to 32 atoms): 101 to 946 s each on 16 vCPUs (AMD EPYC, Intel Xeon).", "r²SCAN relaxation of the superlattice in VASP, 2 runs (96 atoms): 1,414 to 2,734 s each on 60 vCPUs (AMD EPYC, Intel Xeon)."]}